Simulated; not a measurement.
{"formula": "Sn4OF6", "space_group": "P2_12_12_1", "property": "effective masses", "method": {"name": "r²SCAN without spin–orbit coupling or phonons, as the bare bands' conductivity masses, averaged over each edge's carriers at 300 K", "program": "The DFT code and BoltzTraP2 26.3.1", "known_error": "In our tests against HSE06 with spin–orbit coupling, r²SCAN's mean masses were 8% off for the electrons of 12 semiconductors and 13% off for the holes of nine, which were mostly too light."}, "notes": ["A carrier's mass is the harmonic mean over directions.", "The distance to the next band is the least at one k-point, among the states within 0.1 eV of the edge.", "Spin–orbit coupling on its heavy atoms can change the masses markedly.", "Coordinates of k are in the reciprocal axes of the conventional cell.", "The remaining notes are on the crystal's structure and ground state.", "The gap of a halide in r²SCAN is typically 25 to 35% too narrow, by our tests."], "caution": "Some of these results are doubtful; see the notes after them.", "structure": {"cell": {"a": 4.944, "b": 10.813, "c": 16.081}, "sites": [["Sn", "4a", 0.0374, 0.0288, 0.1911], ["Sn", "4a", 0.0357, 0.7004, 0.681], ["Sn", "4a", 0.0367, 0.9118, 0.5138], ["Sn", "4a", 0.1404, 0.3064, 0.5912], ["O", "4a", 0.1652, 0.8685, 0.6332], ["F", "4a", 0.1326, 0.7879, 0.7954], ["F", "4a", 0.1481, 0.2373, 0.9662], ["F", "4a", 0.1507, 0.5261, 0.4255], ["F", "4a", 0.153, 0.7205, 0.2978], ["F", "4a", 0.1988, 0.1209, 0.6194], ["F", "4a", 0.2284, 0.7641, 0.9644]], "relaxed_in": "r²SCAN", "starting_structure": "a calculated one from the Materials Project"}, "values": {"electron_mass_mₑ": 2.0, "electron_masses_by_direction_mₑ": {"along a": 1.4, "along b": 1.6, "along c": 5.6}, "electron_density_of_states_mass_mₑ": 3.0, "effective_density_of_conduction_states_at_300_K_per_cm3": 1.3e+20, "conduction_bottom_at": "zone-boundary point k = (0.5, 0, 0.5)", "distance_to_the_next_conduction_band_eV": 0.0, "hole_mass_mₑ": 1.9, "hole_masses_by_direction_mₑ": {"along a": 0.99, "along b": 2.9, "along c": 5.0}, "hole_density_of_states_mass_mₑ": 3.3, "effective_density_of_valence_states_at_300_K_per_cm3": 1.5e+20, "valence_top_at": "Γ", "distance_to_the_next_valence_band_eV": 0.0}, "ground_state": {"method": "r²SCAN", "program": "dft", "energy_above_hull_meV_per_atom": 0, "magnetic_order": "none"}, "notes_on_the_results": {"notes": ["Two bands meet at the conduction bottom.", "With spin–orbit coupling the valence top is at a point near k = (0, 0, 0.33), so the holes' masses may differ from these."]}, "run_times": {"this_property": ["r²SCAN single point with band energies, 6 runs (44 atoms, 16 k-points): from 41 s (bands at 18 k-points) to 4.5 min (bands at 320 k-points) on 16 vCPUs (AMD EPYC), summing to 17 min.", "r²SCAN single point with band energies (44 atoms, 16 k-points, bands at 1 k-point): 52 s on 4 vCPUs (AMD EPYC).", "BoltzTraP2, band interpolation and Boltzmann transport (44 atoms, 12 bands, 431 irreducible k-points): 6 s on 4 vCPUs (AMD EPYC).", "Together these used 4.7 vCPU-hours."]}}